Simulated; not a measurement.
{"material": "amorphous P₁₃Te₆₅Se₂₂", "family": "selector and phase-change alloys", "design": {"base": "Te", "second": "Se", "second_percent": 22, "third": "P", "third_percent": 13, "fourth": null, "fourth_percent": 0}, "nominal_atomic_percent": {"P": 13.0, "Se": 22.0, "Te": 65.0}, "method": "One cell of this glass, which learned potentials quenched from the melt and DFT then relaxed. One cell's values scatter about the glass's. The melts were cooled under a load, which was chosen to bring six trial glasses near their measured densities. So fast a quench leaves more disorder than a real glass has, and the composition may really crystallise or unmix. VASP then calculated the cells in r²SCAN+rVV10 at one k-point, without spin. A cell counts as relaxed if no force is over 0.15 eV/Å. A learned potential proposes how the ions follow a strain or a field, and directions in which it slides are pinned. That can leave one cell's modulus a fifth too high. The moduli are Voigt's averages, an upper bound. Neighbours are counted within 0.4 Å of the sum of their covalent radii but not across four-membered rings, and their means are over the atoms. The mean bond length averages each kind of bond's median. The formation energy is from the elements' crystals and molecules, whose runs had their own cutoff and k-meshes, with no correction. The electrons' responses are plain r²SCAN's. The spectrum is of independent electrons on a finer mesh, with the empty bands raised by HSE06's shift. Tauc's line is fitted where α is 100,000 to 400,000 per cm. The index is at 1550 nm, from that spectrum alone. The index leaves out the defects' absorption, below the Tauc gap or under 0.25 eV in r²SCAN. A nearly gapless cell's index can be a fifth from the others'.", "check_against_measurements": {"summary": "Against measurements on chalcogenide films and glasses, this method's mean error, and its root-mean-square error in a change, were: density 3% low and 4% (32 cases, and 1 with no value); Young's modulus 14% low and 20% (32 cases); index 7% high and 11% (18 cases); dielectric constant κ 4% high and 24% (8 cases, and 2 with no value); Tauc gap 22% low and 29% (27 cases). Over amorphous materials of all sorts, they were 1% high and 2% for 50 bond lengths, and 1% high and 13% for 53 coordination numbers. Between like materials the Tauc gap did no better than predicting no change. There were too few cases to judge dielectric constant κ. No formation energy or thermal conductivity was compared.", "properties": {"density": {"bar": "met", "least_change_taken_as_resolved": "10%"}, "Young's modulus": {"bar": "missed, with an error in a change of 20%, against a bar of 13% and 44% for predicting no change", "least_change_taken_as_resolved": "22%"}, "refractive index": {"bar": "missed, with an error in a change of 11%, against a bar of 3.5% and 22% for predicting no change", "least_change_taken_as_resolved": "13%"}, "mean bond length": {"bar": "missed, with an error in a change of 2.7% among films, against a bar of 2% and 22% for predicting no change", "least_change_taken_as_resolved": "4%"}, "mean coordination number": {"bar": "missed, with an error in a change of 13% (15% among films), against a bar of 10% and 69% for predicting no change", "least_change_taken_as_resolved": "17%"}}, "failed": {"Tauc gap, between like materials": "an error in a change of 29%, against a bar of 9% and 24% for predicting no change"}}, "atoms_in_the_cell": {"P": 12, "Se": 22, "Te": 64}, "density_g_per_cm3": 5.195, "youngs_modulus_gpa": 18.309, "mean_coordination": 2.204, "mean_bond_length_angstrom": 2.637, "formation_energy_ev_per_atom": 0.103, "refractive_index": 4.198, "tauc_gap_ev": 0.762, "bulk_modulus_gpa": 13.588, "shear_modulus_gpa": 7.177, "hse06_gap_between_levels_at_gamma_ev": 0.397, "failures": ["It gave no response to a field. Its gap in r²SCAN is under 0.25 eV, which is too narrow for a finite field."], "structure_from_the_learned_potential": {"cubic_cell_side_angstrom": 14.681, "positions_angstrom": {"P": [[6.104, 3.657, 7.248], [10.614, 9.236, 5.627], [0.936, 0.479, 1.77], [13.513, 14.409, 2.036], [13.622, 13.681, 10.155], [11.936, 11.818, 3.481], [6.533, 5.84, 6.889], [14.415, 0.773, 13.05], [13.871, 12.943, 3.672], [0.729, 11.689, 2.689], [0.98, 11.26, 11.458], [12.51, 10.15, 4.847]], "Se": [[8.629, 6.204, 7.48], [13.212, 13.575, 12.384], [10.483, 13.083, 4.708], [8.099, 7.452, 12.709], [13.368, 11.196, 6.662], [1.876, 6.149, 9.228], [11.944, 0.238, 7.164], [5.075, 3.804, 9.257], [5.059, 7.185, 7.78], [0.053, 11.429, 0.498], [11.43, 3.62, 9.072], [2.293, 13.118, 11.386], [13.045, 1.875, 14.309], [1.454, 14.608, 14.222], [2.216, 13.46, 2.606], [14.131, 11.466, 9.752], [12.926, 1.369, 3.543], [1.722, 8.432, 8.457], [5.89, 12.724, 9.68], [4.059, 9.884, 5.231], [0.562, 1.779, 11.288], [6.618, 6.127, 4.663]], "Te": [[2.24, 10.299, 14.396], [1.711, 7.284, 14.128], [5.609, 8.777, 1.291], [6.395, 0.982, 12.063], [11.526, 5.572, 5.941], [12.512, 8.977, 0.818], [9.67, 2.979, 4.579], [10.422, 6.552, 11.906], [8.801, 12.324, 11.816], [14.141, 5.381, 9.069], [14.284, 5.096, 5.896], [6.205, 13.31, 2.031], [3.326, 4.178, 5.594], [3.423, 12.905, 8.997], [0.793, 0.19, 6.556], [6.93, 10.139, 3.511], [9.721, 3.525, 13.027], [5.013, 4.969, 13.256], [7.908, 4.399, 0.99], [9.403, 9.979, 2.326], [7.218, 9.35, 7.36], [6.758, 7.066, 10.537], [14.038, 5.214, 2.128], [4.174, 1.208, 9.274], [10.318, 3.355, 1.867], [0.57, 7.76, 5.536], [7.024, 10.766, 13.442], [11.934, 2.647, 11.457], [7.06, 12.25, 6.049], [2.766, 3.382, 12.254], [4.374, 7.401, 12.062], [6.832, 1.36, 1.581], [3.319, 9.985, 2.503], [1.014, 4.397, 14.335], [4.454, 5.749, 1.381], [2.757, 9.818, 10.349], [3.452, 1.165, 6.592], [11.379, 6.456, 1.277], [1.184, 10.791, 6.092], [9.319, 14.37, 13.582], [10.035, 0.315, 2.946], [8.594, 7.269, 1.627], [4.976, 2.596, 3.744], [11.493, 9.036, 11.059], [8.068, 0.59, 8.328], [6.543, 10.186, 9.951], [13.34, 2.215, 7.978], [5.283, 12.757, 14.18], [2.971, 3.359, 1.808], [10.535, 12.859, 0.887], [4.833, 1.871, 14.307], [9.706, 10.865, 7.343], [13.428, 5.469, 11.903], [11.213, 13.88, 9.377], [4.233, 12.395, 5.674], [11.798, 7.945, 7.42], [7.32, 0.356, 5.691], [4.084, 6.597, 4.289], [8.633, 3.323, 7.734], [7.577, 3.326, 11.208], [14.337, 8.109, 12.287], [10.93, 10.228, 13.553], [0.629, 1.999, 4.436], [0.919, 7.467, 2.666]]}}, "structure_relaxed_by_dft": {"cubic_cell_side_angstrom": 14.864, "positions_angstrom": {"P": [[6.181, 3.902, 7.482], [10.905, 9.375, 5.808], [0.962, 0.381, 1.67], [13.733, 14.538, 2.117], [14.09, 13.708, 10.266], [12.169, 11.976, 3.652], [6.55, 6.094, 7.065], [14.673, 0.769, 13.232], [14.124, 13.102, 3.79], [0.723, 11.819, 2.765], [1.215, 11.069, 11.595], [12.767, 10.309, 5.022]], "Se": [[8.644, 6.597, 7.528], [13.317, 13.953, 12.419], [10.688, 13.243, 4.853], [8.141, 7.628, 12.812], [13.739, 11.295, 6.799], [1.991, 6.098, 9.139], [12.309, 0.275, 7.119], [5.109, 4.018, 9.471], [5.067, 7.335, 8.029], [0.007, 11.55, 0.534], [11.562, 3.568, 9.067], [2.466, 12.954, 11.723], [13.49, 1.861, 14.635], [1.444, 14.548, 14.353], [2.23, 13.545, 2.571], [14.395, 11.451, 10.039], [13.307, 1.408, 3.586], [1.71, 8.437, 8.463], [5.947, 12.966, 9.781], [4.282, 9.958, 5.421], [0.617, 1.822, 11.463], [6.434, 6.33, 4.817]], "Te": [[2.276, 10.45, 14.682], [1.623, 7.189, 14.177], [5.589, 8.843, 1.451], [6.354, 1.065, 12.465], [11.73, 5.601, 6.052], [12.981, 9.413, 0.613], [10.048, 2.921, 4.551], [10.374, 6.834, 11.82], [8.821, 12.508, 12.068], [14.446, 5.384, 8.921], [14.461, 5.044, 5.551], [6.402, 13.513, 2.223], [3.328, 4.263, 5.913], [3.475, 13.219, 9.294], [0.937, 0.299, 6.74], [7.014, 10.392, 3.531], [9.989, 3.41, 12.942], [5.034, 5.066, 13.595], [8.301, 4.546, 0.97], [9.56, 10.322, 2.657], [7.269, 9.716, 7.286], [6.717, 7.244, 10.622], [13.45, 5.72, 2.089], [4.203, 1.407, 9.607], [10.626, 3.346, 1.876], [0.568, 7.672, 5.317], [7.085, 10.916, 13.609], [11.349, 1.931, 11.038], [7.044, 12.622, 6.215], [2.65, 3.321, 12.546], [4.307, 7.393, 12.153], [6.973, 1.394, 1.794], [3.316, 9.992, 2.594], [0.859, 4.485, 14.383], [4.328, 5.83, 1.439], [2.965, 9.847, 10.149], [3.729, 1.075, 6.914], [11.467, 6.86, 0.318], [1.348, 10.763, 6.177], [9.237, 14.354, 14.083], [10.255, 0.312, 3.113], [9.062, 7.191, 1.715], [4.648, 2.784, 3.907], [11.588, 9.258, 11.089], [8.101, 0.906, 8.427], [6.562, 10.375, 9.937], [13.672, 2.195, 8.098], [5.375, 12.827, 14.651], [2.719, 3.53, 1.912], [10.579, 12.755, 1.067], [4.985, 1.863, 14.794], [9.83, 10.947, 7.47], [13.52, 5.506, 11.619], [11.835, 13.568, 9.129], [4.223, 12.447, 5.817], [12.073, 7.927, 7.519], [6.938, 0.673, 5.966], [3.826, 6.664, 4.594], [8.731, 3.628, 7.895], [7.565, 3.349, 11.505], [14.373, 7.965, 12.341], [11.315, 10.682, 13.533], [0.858, 1.87, 4.419], [0.553, 7.63, 2.379]]}}, "run_times": ["melt and quench on a learned NEP in LAMMPS, and an anneal on PET-MAD-S 1.6, 6 runs (98 to 105 atoms): 644 to 1,158 s each on 4 vCPUs (AMD EPYC, Intel Xeon).", "r²SCAN+rVV10 relaxation in VASP, 6 runs (98 to 105 atoms): 1,642 to 2,902 s each on 16 vCPUs (AMD EPYC, Intel Xeon).", "r²SCAN response to a field in VASP (105 atoms): 9,366 s on 16 vCPUs (AMD EPYC).", "r²SCAN+rVV10 elastic constants in VASP, 6 runs (98 to 105 atoms): 1,406 to 2,212 s each on 16 vCPUs (AMD EPYC, Intel Xeon).", "HSE06 levels in VASP, 4 runs (98 to 105 atoms): 261 to 454 s each on 16 vCPUs (AMD EPYC).", "r²SCAN optical spectrum in VASP, 4 runs (98 to 105 atoms): 839 to 1,121 s each on 16 vCPUs (AMD EPYC).", "r²SCAN response to a field in VASP, with no result, 3 runs: 97 to 141 s each on 16 vCPUs (AMD EPYC)."]}